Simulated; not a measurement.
{"film": "amorphous Ga–Zn oxide (Ga:Zn = 2:1)", "defect": "one added H", "method": "Plane-wave PAW DFT in VASP 6.6.1, with the potentials In_d, Ga_d_GW, Zn, O and H, at 450 eV, in a periodic amorphous cell of about 72 metal atoms, made self-consistent at the one k-point (¼, ¼, ¼). Each run begins with a rough one in PBEsol, which in a charged cell gives a BRMIX warning, as it starts from neutral atoms. Every run is a single point at a structure that r²SCAN relaxed in our DFT code, in a cell that a learned potential had quenched. A defect's structure is a minimum from a search about one site. It needn't be the lowest there, nor its charge the stable one. The cell has one defect for about 100 O, and a uniform background cancels any charge. Its O are matched to the perfect film's by the least movement, which also names any vacant site, and a distance from the defect is from the nearest of that site and its H. r²SCAN and LAK are meta-GGAs, and HSE06 is a screened hybrid. A quadrupole coupling, as NMR sees it, is C_Q = eQV_zz/h, where V_zz is the largest principal value in size of the electric field gradient at the nucleus, with the atoms at rest and no spin. η is that tensor's asymmetry, from 0 to 1, and near 1 the sign of C_Q means little. Q is 2.85783 for ²H, −25.58 for ¹⁷O, 772 for ¹¹⁵In, 107 for ⁷¹Ga and 122 for ⁶⁷Zn, in mb (Pyykkö, Mol. Phys. 116, 1328, 2018), the last good to 8%. The cores are frozen, so their polarisation is left out. The atoms described are any H, any hydroxyl's O, the nearest metal to any H on metal and, where electrons are trapped, the nearby metal or pair of metals whose spheres gain most s electrons in r²SCAN. Beside an H, those must also match the metals that hold the electrons in our DFT code. If that leaves no O or no metal, the most changed one is added, which is that within 4 Å whose 1s level the defect moves most, up or down. In, Ga and Zn count as bonded to O within 2.65, 2.35 and 2.5 Å, and to H within 2.45, 2.2 and 2.25, and H to O within 1.3.", "film's_making": "The film is modelled by 8 cubic, periodic and stoichiometric cells of 168 atoms, with no surface and no hydrogen of their own. A learned potential cooled each from a melt, at 10 K/ps from 1,900 to 700 K, at no pressure. r²SCAN relaxed the cells to zero pressure, though a cube keeps a shear stress of about 1 GPa, and aged them: it put a vacancy (neutral, and +2) or a proton at each O, or a hydride beside each metal atom, relaxed, undid that and relaxed again, and kept any form that was over 0.04 eV lower with no O–O or metal–metal bond. A wider search can still find lower ones. A sputtered or ALD film isn't made so, and its structure may differ.", "known_errors": "Against PySCF's r²SCAN with all electrons in 11 small molecules, the gradients at In, Ga and Zn were on average 10 to 12% too small with the usual potentials, and 2 to 4% with semicore ones, which free the next s and p shells. With either they were about 4% too small at O, and 3% too large at H. In four cells of amorphous InGaZnO₄, semicore potentials raised In's by 10%, Ga's by 9% and Zn's by 4%. No value here is corrected for that. In five defects' cells with the usual potentials, a cutoff of 600 eV or four k-points moved an element's in r²SCAN by under 1% on average. No larger cell was tried, and no second code has repeated a film.", "lab_check": "Against seven measured couplings of Zn, Ga and O in crystalline oxides and hydroxides, r²SCAN's median miss was 20%, which misses our bar of 15%, LAK's 20% and HSE06's 18%. r²SCAN's were 20 to 26% too small at three Ga, 43% at the one Zn, and up to 17% too large at three O. With semicore potentials, which we tried afterwards, its median miss was 18%. We found none at In or H, or in a film.", "series": "Quadrupole couplings: added H atoms in amorphous Ga–Zn oxide (Ga:Zn = 2:1)", "cell": {"name": "cell 7, site 140", "atoms_with_no_defect": "Ga48 Zn24 O96", "side_Å": 12.9, "film's_density_g/cm³": 5.08}, "charge": "−1", "hydrogen_is": "H on metal", "atoms_within_4_Å_of_the_defect_or_described_below,_by_their_numbers_in_this_cell,_xyz_in_Å": "H 168: 0.00 0.00 0.00; Ga 44: 0.63 -1.45 0.13; Zn 54: -0.96 -0.47 -2.24; O 142: -1.93 1.01 -1.30; O 149: 0.31 -2.11 -1.68; O 77: 1.31 -1.49 1.90; O 89: -0.70 -2.64 0.92; Zn 70: -1.41 0.68 2.51; O 137: 2.36 1.66 0.79; O 144: 2.51 -1.59 -0.56; O 148: -0.32 2.30 2.01; Zn 59: -3.08 -0.23 -0.29; Zn 68: 2.38 0.10 2.18; Ga 18: 1.04 2.94 0.98; Ga 14: -1.61 2.78 -0.89; O 140: 0.18 3.27 -0.68; O 75: -2.92 -0.28 1.63; O 145: 0.44 0.35 -3.34; O 113: -2.65 -1.57 -1.69; Ga 26: -0.28 -2.36 2.79; O 134: -0.61 -0.67 3.74; Ga 19: 2.11 -2.33 -2.24", "about_this_form": ["This form came from a search for H on metal, which usually isn't the lowest at this charge: in r²SCAN a hydroxyl beside a metal–metal bond is often lower."], "nuclei": [{"nucleus": "²H of atom 168", "is": "an H on metal", "neighbours_(and_how_many_O_each_metal_has)": "Ga at 1.59 Å (4 O); nearest O at 2.54 and 2.71 Å", "C_Q_MHz": {"r²SCAN": 0.067, "LAK": 0.07, "HSE06": 0.067}, "η": {"r²SCAN": 0.08, "LAK": 0.08, "HSE06": 0.08}}, {"nucleus": "¹⁷O of atom 89", "is": "the most changed O within 4 Å", "neighbours_(and_how_many_O_each_metal_has)": "Ga at 1.83 Å (4 O), Ga at 1.94 Å (5 O), Ga at 1.95 Å (4 O)", "from_the_defect_Å": 2.88, "in_the_perfect_film": "Ga at 1.86 Å (4 O), Ga at 1.87 Å (4 O), Ga at 1.91 Å (4 O)", "moved_from_there_Å": 0.42, "in_the_perfect_film_in_r²SCAN": {"C_Q_MHz": 5.04, "η": 0.2}, "C_Q_MHz": {"r²SCAN": 3.73, "LAK": 3.45, "HSE06": 3.91}, "η": {"r²SCAN": 0.79, "LAK": 0.83, "HSE06": 0.77}}, {"nucleus": "⁷¹Ga of atom 44", "is": "the nearest metal to an H on metal", "neighbours": "O at 1.90, 1.95, 1.95 and 2.01 Å; H at 1.59 Å; nearest metal Ga at 2.92 Å", "from_the_defect_Å": 1.59, "in_the_perfect_film": "O at 1.78, 1.85, 1.86 and 1.90 Å; nearest metal Ga at 2.85 Å", "moved_from_there_Å": 0.16, "in_the_perfect_film_in_r²SCAN": {"C_Q_MHz": 30.6, "η": 0.9}, "C_Q_MHz": {"r²SCAN": 16.6, "LAK": 16.6, "HSE06": 16.9}, "η": {"r²SCAN": 0.51, "LAK": 0.51, "HSE06": 0.52}}], "other_atoms_within_4_Å": {"columns": "the atom (and its neighbours), its distance from the defect in Å, C_Q in MHz in the perfect film in r²SCAN, the same here in r²SCAN, LAK and HSE06, and η here in r²SCAN", "rows": ["Zn 54 (5 O) 2.48 26.7 27.1 27.9 27.2 0.42", "O 142 (Ga2Zn2, was GaZn2) 2.54 -3.68 -3.48 -3.30 -3.58 0.13", "O 149 (Ga2Zn2) 2.71 3.17 2.65 2.48 2.78 0.31", "O 77 (Ga2Zn2, was GaZn2) 2.75 5.21 -2.24 -2.13 2.32 0.94", "Zn 70 (4 O) 2.96 22.3 23.4 24.0 23.6 0.26", "O 137 (Ga2Zn) 2.99 5.52 5.80 5.40 6.00 0.54", "O 144 (Ga3) 3.03 5.09 4.27 3.89 4.48 0.69", "O 148 (Ga2Zn2) 3.07 3.59 4.00 3.83 4.10 0.73", "Zn 59 (4 O) 3.11 -15.8 -18.8 -19.0 -19.5 0.92", "Zn 68 (5 O) 3.23 -14.5 16.9 17.3 17.3 0.19", "Ga 18 (4 O) 3.27 -9.9 10.6 10.7 11.1 0.58", "Ga 14 (4 O) 3.33 -14.9 -14.9 -14.9 -15.6 0.57", "O 140 (Ga3) 3.34 5.88 5.78 5.32 6.04 0.23", "O 75 (GaZn3) 3.35 -2.44 2.50 2.32 2.59 0.70", "O 145 (Ga2Zn) 3.39 5.01 4.97 4.52 5.18 0.40", "O 113 (GaZn2) 3.51 3.40 3.70 3.53 3.80 0.73", "Ga 26 (5 O, was 4 O) 3.66 19.3 7.1 7.2 7.5 0.77", "O 134 (Ga2Zn2) 3.84 -3.75 4.13 3.93 4.23 0.33", "Ga 19 (5 O) 3.86 28.0 29.8 30.0 30.7 0.53"]}, "run_times": ["r²SCAN ground state, with core levels and field gradients, in VASP, 2 runs (168 to 169 atoms): 568 to 577 s each on 16 vCPUs (AMD EPYC, Intel Xeon).", "LAK ground state, with core levels and field gradients, in VASP (169 atoms): 858 s on 16 vCPUs (AMD EPYC).", "HSE06 ground state, with core levels and field gradients, in VASP (169 atoms): 2,089 s on 16 vCPUs (Intel Xeon)."]}